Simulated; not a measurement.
{"kind": "a ferroelectric domain wall in a random alloy", "material": "PbTi₀.₈₃₃Hf₀.₁₆₇O₃", "phase": "the tetragonal perovskite (P4mm), whose non-polar parent is cubic", "condition": "on its own relaxed lattice", "wall": "180° wall on (100)", "method": "Plane-wave PAW DFT at 0 K, with no applied field and no zero-point energy, in the DFT code, whose builds are named with the runs below. The main method is r²SCAN+rVV10, on whose forces the structures were relaxed. The periodic cell has 180 sites and two walls, and is 35 Å long. It holds one random arrangement (number 1), with the guests spread evenly over the planes, and its lattice is the single domain's, relaxed in the host's shape. The wall's energy is the mean of four walls, from two cells in which the domains have changed places, so that the alloy's local preference for either domain cancels. One wall was then put at four places, 3.9 Å apart, which climbing elastic bands join, with the wall held flat, so that all the rows of atoms in one plane reverse together. A wall that moves row by row meets lower barriers. The learned potential PET-MAD proposed starts and steps. It relaxed 6 shaken copies of each single domain, 11 of each place of the wall and several starting paths for each band, and DFT tried the lowest. A copy of a single domain in which a row had reversed wasn't counted, though in a rich alloy one can be lower. The values in r²SCAN, PBEsol, LDA and HSE06 are single points on the main method's structures, which tend to agree better than separate relaxations would. In one test such points' barriers in the LDA and HSE06 changed by 15 mJ/m² with the cell's length, or about a fifth of a typical 180° wall's. The DFT code's energies are on a shifted 3×3×1 k-mesh, where the relaxations and the images of the bands had 2×2×1, at a cutoff of 540 eV (510 in HSE06). Its search for lower electronic states was on for each of those points, which were closed shells, without spin.", "numerical_checks": "One arrangement in a small cell is only a sample. Along one series of AlScN the wall's energy strayed from a smooth trend by up to about 20%. Barriers hold only for the cell that is named, since in AlN eight lone defects' effects on one changed by 100% of their mean size, on average, in a cell of twice the area.", "series": ["The 180° wall on (100), in PbTiO₃ alloyed with Hf, in arrangement 1, changing the share of its Ti that is replaced", "The 180° wall on (100), in PbTiO₃ with about 17% of its Ti replaced, in arrangement 1, changing the guests"], "lab_check": "No measured barrier or binding energy was found, nor any directly measured wall energy, so those are unchecked. The check on walls' widths was missed. In the main method PbTiO₃'s 90° wall has a width 2ξ of 3.5 Å, against 10 to 15 Å imaged at room temperature (65 to 77% less), and its energy of 70 mJ/m² is 40% above an estimate from those images (both as quoted in arXiv:cond-mat/0109257). Its 180° wall on SrTiO₃'s lattice goes from −90% to +90% in 1.4 cells, against 2 to 3 (arXiv:2209.01912). BaTiO₃'s 90° wall couldn't be compared, since its unstrained tetragonal phase is unstable at 0 K. PbTiO₃'s c/a is 1.086 in the main method and 1.167 in plain r²SCAN, against 1.064 at room temperature (2 and 10% more; doi:10.1107/S2052520616005114). Fe paired with an oxygen vacancy pins walls more than Nb does, as the hardening of PZT suggests (PMC5458888).", "wall_energy_mJ_per_m2": {"r²SCAN+rVV10": 160, "r²SCAN": 162, "PBEsol": 148, "LDA": 164, "HSE06": 174}, "mean_barrier_of_the_three_steps_in_both_directions_mJ_per_m2": {"r²SCAN+rVV10": 66, "r²SCAN": 68, "PBEsol": 65, "LDA": 72, "HSE06": 78}, "agreement": "The methods agree on the sign of the wall's energy, and span 15% of the largest value. The methods agree on the sign of the mean barrier to one step of the wall, and span 17% of the largest value.", "frame": "The wall lies in the xy plane, with the domain A above it and B below, and a step moves it upwards, so that B grows. From the non-polar parent, A's cations are shifted against its anions towards +x, and B's towards −x, and at a 90° wall both towards +z as well. A row is a line of atoms along x.", "steps": [{"band": 1, "cations_in_the_rows_that_reverse": {"Pb": 8, "Ti": 4}, "barrier_upwards_and_downwards_eV": {"r²SCAN+rVV10": [0.356, 0.368], "r²SCAN": [0.368, 0.38], "PBEsol": [0.356, 0.367], "LDA": [0.393, 0.405], "HSE06": [0.427, 0.444]}}, {"band": 2, "cations_in_the_rows_that_reverse": {"Pb": 6, "Ti": 3, "Hf": 1}, "barrier_upwards_and_downwards_eV": {"r²SCAN+rVV10": [0.224, 0.253], "r²SCAN": [0.233, 0.262], "PBEsol": [0.226, 0.249], "LDA": [0.258, 0.282], "HSE06": [0.272, 0.302]}}, {"band": 3, "cations_in_the_rows_that_reverse": {"Pb": 8, "Ti": 3, "Hf": 1}, "barrier_upwards_and_downwards_eV": {"r²SCAN+rVV10": [0.157, 0.251], "r²SCAN": [0.162, 0.259], "PBEsol": [0.155, 0.246], "LDA": [0.161, 0.27], "HSE06": [0.174, 0.293]}}], "in_r²SCAN+rVV10": {"lattice_Å": {"a": 3.924, "c": 4.155}, "shift_between_the_domains_as_a_share_of_the_pure_host's": 0.899, "wall's_area_in_the_cell_Å2": 65.2, "pure_host's_wall_energy_mJ_per_m2": 222, "bonds_and_charges": {"about": "An ion's neighbours are the counter-ions within 1.27 times the mean of its three shortest bonds.", "in_a_single_domain": {"Pb": {"ions_by_number_of_neighbours": {"8": 22, "9": 1, "10": 9, "11": 2, "12": 2}, "shortest_mean_longest_bond_Å": [2.476, 2.717, 3.2], "least_and_most_Bader_charge": [1.4, 1.43]}, "O": {"least_and_most_Bader_charge": [-1.34, -1.18]}, "Ti": {"ions_by_number_of_neighbours": {"5": 6, "6": 24}, "shortest_mean_longest_bond_Å": [1.755, 1.991, 2.412], "least_and_most_Bader_charge": [2.3, 2.33]}, "Hf": {"ions_by_number_of_neighbours": {"6": 6}, "shortest_mean_longest_bond_Å": [1.955, 2.085, 2.341], "least_and_most_Bader_charge": [2.66, 2.67]}}, "within_2.9_Å_of_the_walls": {"Pb": {"ions_by_number_of_neighbours": {"12": 8}, "shortest_mean_longest_bond_Å": [2.482, 2.841, 3.207], "least_and_most_Bader_charge": [1.41, 1.43]}, "O": {"least_and_most_Bader_charge": [-1.33, -1.21]}, "Ti": {"ions_by_number_of_neighbours": {"5": 1, "6": 12}, "shortest_mean_longest_bond_Å": [1.801, 1.995, 2.361], "least_and_most_Bader_charge": [2.3, 2.34]}, "Hf": {"ions_by_number_of_neighbours": {"6": 3}, "shortest_mean_longest_bond_Å": [2.015, 2.079, 2.257], "least_and_most_Bader_charge": [2.68, 2.68]}}}}, "gap_on_the_k-mesh,_which_misses_Γ,_in_a_single_domain_and_with_the_walls_eV": {"r²SCAN+rVV10": [2.5, 2.58], "HSE06": [3.41, 3.48]}, "structure_in_r²SCAN+rVV10": {"about": "The atoms within 2.9 Å of the plane where the domains were joined, in Å.", "cell": [[8.311, 0.0, 0.0], [0.0, 7.848, 0.0], [0.008, -0.004, 35.325]], "atoms": ["Ti 1.901 5.815 -1.948", "O 0.094 5.924 -1.934", "O 2.201 0.037 -1.969", "Ti 1.863 1.916 -1.989", "O 0.064 1.990 -1.956", "O 2.171 3.951 -2.012", "Ti 6.058 5.840 -1.978", "O 4.259 5.934 -1.909", "O 6.338 0.025 -1.974", "Ti 6.094 1.902 -1.986", "O 4.284 1.997 -1.968", "O 6.341 3.960 -1.989", "Pb -0.149 -0.207 -0.056", "O 2.100 5.976 -0.006", "Pb -0.202 3.771 -0.048", "O 2.125 2.054 -0.103", "Pb 4.037 -0.184 -0.103", "O 6.284 5.969 -0.030", "Pb 4.156 3.689 -0.038", "O 6.260 2.077 -0.050", "Ti 2.213 5.870 1.911", "O -0.136 5.942 1.952", "O 1.938 -0.058 2.024", "Hf 2.105 1.954 1.934", "O -0.121 1.992 1.890", "O 1.909 4.014 2.011", "Ti 6.371 5.836 1.940", "O 4.033 5.915 1.946", "O 6.120 0.033 1.924", "Ti 6.311 1.885 1.930", "O 4.138 2.052 1.865", "O 6.146 3.976 1.919"]}, "run_times": ["r²SCAN+rVV10 relaxation of the unit cell, with starts or steps proposed by the learned potential PET-MAD, and its Berry phases (5 atoms): 31 s on 8 vCPUs (AMD EPYC).", "r²SCAN+rVV10 relaxations and elastic bands of a clean wall in the DFT code, with starts or steps proposed by the learned potential PET-MAD (45 atoms): 1,004 s on 8 vCPUs (AMD EPYC).", "r²SCAN+rVV10 single points, with a search for lower electronic states (45 atoms): 272 s on 8 vCPUs (AMD EPYC).", "r²SCAN+rVV10 relaxations of the alloy's two single domains, in the DFT code, with starts or steps proposed by the learned potential PET-MAD (180 atoms): 865 s on 16 vCPUs (Intel Xeon).", "r²SCAN+rVV10 relaxations of the alloy with the wall at one place, in the DFT code, with starts or steps proposed by the learned potential PET-MAD, 5 runs (180 atoms): 365 to 994 s each on 16 vCPUs (AMD EPYC, Intel Xeon).", "r²SCAN+rVV10 elastic bands of one step of the wall, in the DFT code, with starts or steps proposed by the learned potential PET-MAD, 3 runs (180 atoms): 1,821 to 9,308 s each on 16 vCPUs (AMD EPYC, Intel Xeon).", "r²SCAN+rVV10 single points, with a search for lower electronic states (180 atoms): 4,542 s on 16 vCPUs (AMD EPYC 9755).", "r²SCAN single points, with a search for lower electronic states (180 atoms): 3,810 s on 16 vCPUs (Intel Xeon 6975P-C).", "PBEsol single points, with a search for lower electronic states (180 atoms): 1,424 s on 16 vCPUs (AMD EPYC 9755).", "LDA single points, with a search for lower electronic states (180 atoms): 1,143 s on 16 vCPUs (Intel Xeon 6975P-C).", "HSE06 single points, with a search for lower electronic states (180 atoms): 520 s on one H100."]}